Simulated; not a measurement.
{"formula": "Y2Si2O7", "space_group": "P2_1/c", "property": "elastic stiffness", "method": {"name": "r²SCAN, from the stresses under strains of about 1% with the atoms relaxed, at 0 K", "program": "dft", "known_error": "In our tests of r²SCAN on semiconductors and insulators without moments, the bulk modulus was typically 6% from the measured one (167 crystals), and the shear modulus 4%, mostly too high (57)."}, "notes": ["The constants are the independent ones, in Voigt's notation, with x along a and y in the plane of a and b.", "The first three moduli are a polycrystal's, as Hill's means of Reuss's and Voigt's bounds, and they give the sound speeds and the Debye temperature. The hydrostatic bulk modulus is a single crystal's, in the limit of zero pressure. The minimum conductivity is Cahill's estimate of what vibrations alone would carry in the same solid fully disordered, at high temperature, and isn't the crystal's.", "An elastically stable crystal can still have unstable vibrations.", "The remaining notes are on the crystal's structure and ground state.", "The gap in r²SCAN is typically 20 to 30% too narrow, by our tests."], "values": {"bulk_modulus_GPa": 143, "shear_modulus_GPa": 66.2, "young_modulus_GPa": 172, "poisson_ratio": 0.3, "elastically_stable": true, "elastic_constants_GPa": {"C11": 189, "C12": 114, "C13": 104, "C22": 268, "C23": 94.4, "C33": 218, "C44": 64.4, "C55": 92.5, "C66": 85.0, "C15": -7.2, "C25": -16.8, "C35": 35.4, "C46": -31.8}, "density_g_per_cm3": 4.05, "hydrostatic_bulk_modulus_GPa": 142, "bulk_modulus_bounds_GPa": [142, 144], "shear_modulus_bounds_GPa": [59.7, 72.6], "universal_anisotropy_index": 1.1, "bulk_over_shear_modulus": 2.16, "young_moduli_along_x_y_z_GPa": [116, 188, 137], "linear_compressibilities_along_x_y_z_per_TPa": [2.91, 1.55, 2.59], "longitudinal_sound_speed_km_per_s": 7.56, "transverse_sound_speed_km_per_s": 4.04, "mean_sound_speed_km_per_s": 4.52, "debye_temperature_K": 573, "minimum_lattice_thermal_conductivity_W_per_m_K": 1.6}, "measured": ["Measured: Poisson's ratio 0.27 (γ, ceramic).", "Measured: Young's modulus 155 GPa (γ, ceramic).", "Measured: bulk modulus 112 GPa (γ, ceramic).", "Measured: density 4.04 g/cm³ (γ, theoretical density).", "Measured: density 4.04 g/cm³ (γ, theoretical (X-ray) density).", "Measured: shear modulus 61 GPa (γ, ceramic)."], "structure": {"cell": {"a": 4.701, "b": 10.852, "c": 5.594, "beta": 96.08}, "sites": [["Y", "4e", 0.388, 0.1507, 0.5927], ["Si", "4e", 0.1404, 0.6118, 0.3566], ["O", "2a", 0, 0, 0], ["O", "4e", 0.1179, 0.2018, 0.2512], ["O", "4e", 0.2944, 0.5514, 0.1348], ["O", "4e", 0.3772, 0.6823, 0.5399]], "relaxed_in": "r²SCAN", "starting_structure": "a calculated one from the Materials Project"}, "ground_state": {"method": "r²SCAN", "program": "dft", "energy_above_hull_meV_per_atom": 0, "magnetic_order": "none"}, "run_times": {"this_property": ["r²SCAN relaxation in a fixed cell for the elastic constants, 9 runs (22 atoms, 72 k-points): from 19 s (5 steps) to 76 s (6 steps) on 16 vCPUs, summing to 5.3 min."]}}